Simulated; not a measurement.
{"formula": "ErRh3Si2", "space_group": "P6/mmm", "property": "plasma frequency and Fermi velocity", "method": {"name": "r²SCAN", "program": "Our DFT code and BoltzTraP2 26.3.1", "known_error": "In our tests on 28 metals, its plasma frequencies missed the measured ones by 13% in the median and were mostly too high, most of all in the magnets Fe and FeSn, at 1.7 and 2.6 times the measured."}, "notes": ["BoltzTraP2 interpolated the bands from 1159 irreducible k-points. The sums over the Fermi surface are at 300 K, without spin–orbit coupling. The plasma frequency is Drude's, unscreened. All electrons are taken to have one mean free path λ, which isn't calculated. Correlations that make electrons heavier are left out.", "The remaining notes are on the crystal's structure and ground state.", "A real form can lie above another if it is made at high pressure or temperature. DFT can also misrank two forms, as r²SCAN puts rutile above anatase, and hcp Co above bcc.", "Er is calculated as trivalent, with its 4f electrons held in the core, so their moment and levels are left out. Its PAW file is pslibrary's, regenerated with an added f projector that was set by agreement with VASP."], "caution": "The crystal's structure or ground state is in some doubt; see the notes after the results.", "structure": {"cell": {"a": 5.468, "c": 3.638}, "sites": [["Er", "1a", 0, 0, 0], ["Rh", "3g", 0.5, 0, 0.5], ["Si", "2c", "1/3", "2/3", 0]], "relaxed_in": "r²SCAN", "starting_structure": "a calculated one from the Materials Project"}, "values": {"plasma_frequency_eV": 4.98, "rms_fermi_velocity_1e5_m_per_s": 7.87, "resistivity_times_mean_free_path_1e-16_ohm_m2": 17.0, "lowest_plasma_frequency_eV": 2.82, "highest_plasma_frequency_eV": 7.64, "resistivity_times_mean_free_path_along_best_axis_1e-16_ohm_m2": 7.95, "resistivity_times_mean_free_path_along_worst_axis_1e-16_ohm_m2": 39.5}, "ground_state": {"method": "r²SCAN", "program": "our DFT code", "energy_above_hull_meV_per_atom": 55, "magnetic_order_without_4f_moments": "none"}, "notes_on_the_results": {"notes": ["The plasma frequency is 2.82 eV in the ab plane and 7.64 along c, with a root mean square of 4.98. On their own k-mesh, these sums have 0.24 states per eV and atom at the Fermi level.", "The resistivity times λ is 39.5 × 10⁻¹⁶ Ω m² in the ab plane and 7.95 along c, with a harmonic mean of 17.0.", "The remaining notes are on the crystal's structure and ground state.", "The crystal lies 55 meV per atom above another structure of this formula, one from the Materials Project in space group Imma."]}, "run_times": {"this_property": ["Our DFT code, r²SCAN single point with band energies, 5 runs (6 atoms, 539 k-points): from 10 s (bands at 84 k-points) to 15 s (bands at 320 k-points) on 4 vCPUs (AMD EPYC), summing to 64 s.", "Our DFT code, r²SCAN single point with band energies, 2 runs (6 atoms, 539 k-points): 7 s (bands at 429 k-points) and 11 s (bands at 1,159 k-points) on 16 vCPUs (AMD EPYC).", "BoltzTraP2, band interpolation and Boltzmann transport, 4 runs (6 atoms, 4 bands): from 11 s (84 irreducible k-points) to 20 s (1,159 irreducible k-points) on 4 vCPUs (AMD EPYC), summing to 56 s.", "Together these used 13 vCPU-minutes."]}}